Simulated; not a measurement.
{"formula": "Ni6OF11", "space_group": "Pm", "property": "orbital make-up of the electronic states", "method": {"name": "r²SCAN+U (U = 2.4 eV on Ni), with Löwdin's projections of the states", "program": "our DFT code", "known_error": "In our tests on eleven compounds of Cr to Ni, VASP's U, which acts on other orbitals than our DFT code's, gave the d states 1 to 9 points more of the valence edge, in one made the lowest empty state another band's, and moved the d states' centre up by up to 0.4 eV and the anion's p down by up to 0.6 in the five where those were compared, while another choice of orbitals often changes a share by 10 to 60% of itself."}, "notes": ["Our DFT code projects the states on free atoms' orbitals, made orthogonal by Löwdin's method, and our own script averages over energy, so counts and shares are approximate.", "A shell's centre is the mean energy of the middle 80% of its filled states, over all its element's atoms, and its marks are the means around their 10% and 90% points. Its count includes its share of the bonds, so a formally empty shell has one too.", "What a shell has below the lowest energy that is counted, as in the 2s bands of N, O and F, is left out, so its count can be short.", "Energies are from the valence-band top, and states are counted down to −12 eV. A shell may have gaps between its marks, so its centre is a mean and needn't be a level. Weight in a distant band can pull a mark far out, and the centre too.", "The U lowers the filled states of the shell that it acts on and raises the empty ones, so these figures depend on its size.", "The shares of the highest filled and the lowest empty state are means over any states that are degenerate with them. Those within 0.3 eV can differ, since a flatter band nearby can outweigh that state.", "The rest of the states lies in shells that aren't named, such as most elements' outer s, or in no orbital, as between the atoms. Most metals' empty p shells aren't projected on, so their neighbours' counts and shares take in part of that weight.", "The remaining notes are on the crystal's structure and ground state.", "In our tests on five chlorides and bromides, the gap in r²SCAN with a U was up to 1.5 eV too narrow. We have tested no fluoride, whose gap may be several eV too narrow.", "r²SCAN+U can choose the wrong magnetic order, or give one to a crystal that really has none."], "structure": {"cell": {"a": 4.659, "b": 3.063, "c": 13.976, "beta": 90.55}, "sites": [["Ni", "1a", 0, 0, 0], ["Ni", "1a", 0.0087, 0, 0.3358], ["Ni", "1a", 0.0186, 0, 0.6703], ["Ni", "1b", 0.5046, 0.5, 0.1687], ["Ni", "1b", 0.514, 0.5, 0.503], ["Ni", "1b", 0.5283, 0.5, 0.841], ["O", "1a", 0.7118, 0, 0.9025], ["F", "1a", 0.3082, 0, 0.1013], ["F", "1a", 0.3148, 0, 0.4369], ["F", "1a", 0.3184, 0, 0.7728], ["F", "1a", 0.7007, 0, 0.2353], ["F", "1a", 0.7143, 0, 0.5685], ["F", "1b", 0.2023, 0.5, 0.2691], ["F", "1b", 0.2111, 0.5, 0.9385], ["F", "1b", 0.2148, 0.5, 0.6045], ["F", "1b", 0.8126, 0.5, 0.0699], ["F", "1b", 0.8139, 0.5, 0.4017], ["F", "1b", 0.8182, 0.5, 0.7352]], "relaxed_in": "r²SCAN+U (U = 2.4 eV on Ni)", "starting_structure": "a calculated one from the Alexandria database"}, "values": {"filled_shells": {"Ni 3d": {"electrons_per_atom": 8.1, "centre_eV": -2.35, "lower_mark_eV": -5.5, "upper_mark_eV": -0.9}, "O 2p": {"electrons_per_atom": 4.8, "centre_eV": -3.11, "lower_mark_eV": -5.8, "upper_mark_eV": -0.6}, "F 2p": {"electrons_per_atom": 5.7, "centre_eV": -3.87, "lower_mark_eV": -5.9, "upper_mark_eV": -1.5}}, "shares_within_0.3_eV_of_the_valence_band_top_percent": {"O 2p": 43, "Ni 3d": 38, "F 2p": 18, "the rest": 1}, "shares_within_0.3_eV_of_the_conduction_band_bottom_percent": {"O 2p": 73, "Ni 3d": 21, "F 2p": 3, "the rest": 3}, "shares_of_the_highest_filled_state_percent": {"O 2p": 49, "Ni 3d": 35, "F 2p": 15, "the rest": 1}, "shares_of_the_lowest_empty_state_percent": {"O 2p": 69, "Ni 3d": 23, "F 2p": 5, "the rest": 3}}, "ground_state": {"method": "r²SCAN+U", "program": "our DFT code", "energy_above_hull_meV_per_atom": 35, "magnetic_order": "antiferromagnetic"}, "run_times": {"this_property": ["Our DFT code, r²SCAN+U single point with density of states (36 atoms, 144 k-points, 648-point k-mesh for the density of states, spin-polarised): 12 min on 16 vCPUs (Intel Xeon)."]}}